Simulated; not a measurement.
{"series": "Capture at the levels of v_Zn–v_Zn in wurtzite ZnO", "what_changes": "the charge", "about": "These values are gathered from the members' own records, and the series may have further members that aren't given here. A pair of members is compared in the methods that have both. The methods disagree on it if two put it in opposite orders, each by more than any stated margin, and it's otherwise too close to tell if one is within that margin. Signs are counted likewise. A percentage is null where the mean size is within the margin. Agreement between methods doesn't show that they're right.", "quantities": [{"quantity": "the level above the valence band, in eV", "methods_and_checks": ["DFT, in supercells of 120 to 224 sites, with the screened hybrid HSE06, r²SCAN with 1/ε∞ of exact exchange (DD-r²SCAN), the middle-range hybrid HISS and plain r²SCAN. Each has its own band edges and its own curves, along the line between the two charges' minima. A small v is a vacancy. HSE06's levels passed their lab check, missing 55 measured ones, mostly in Si, Ge and GaN, by 0.13 eV on average (10% of the gap), while HISS's and r²SCAN's failed it. HSE06's differences within a host missed by 0.14 eV, nearly their own mean size, its only three in oxides were about 0.4 eV too shallow, and no gate oxide or silicon nitride was checked."], "members": [{"member": "(0/-1)", "HSE06": 0.83, "DD-r²SCAN": 1.34, "HISS": 1.36, "r²SCAN": 0.32}, {"member": "(-1/-2)", "note": "-2 is never the stable charge. Its own record has further notes.", "HSE06": 1.74, "DD-r²SCAN": 2.16, "HISS": 2.19, "r²SCAN": 0.76}], "agreement": {"margin": 0.03, "all methods": {"on_each_member's_sign": {"disagree": 0}, "on_each_pair's_order": {"disagree": 0}}, "DD-r²SCAN against HSE06": {"on_each_member's_sign": {"disagree": 0}, "on_each_pair's_order": {"disagree": 0}, "mean_difference": 0.465, "mean_absolute_difference_as_percent_of_the_mean_size": 36.2, "mean_absolute_difference_in_changes_between_members_as_percent_of_their_mean_size": 9.9}, "HISS against HSE06": {"on_each_member's_sign": {"disagree": 0}, "on_each_pair's_order": {"disagree": 0}, "mean_difference": 0.49, "mean_absolute_difference_as_percent_of_the_mean_size": 38.1, "mean_absolute_difference_in_changes_between_members_as_percent_of_their_mean_size": 8.8}, "r²SCAN against HSE06": {"on_each_member's_sign": {"disagree": 0}, "on_each_pair's_order": {"disagree": 0}, "mean_difference": -0.745, "mean_absolute_difference_as_percent_of_the_mean_size": 58.0, "mean_absolute_difference_in_changes_between_members_as_percent_of_their_mean_size": 51.6}}}, {"quantity": "the mean of the two charges' relaxation energies, in eV", "methods_and_checks": ["DFT, in supercells of 120 to 224 sites, with the screened hybrid HSE06, r²SCAN with 1/ε∞ of exact exchange (DD-r²SCAN), the middle-range hybrid HISS and plain r²SCAN. Each has its own band edges and its own curves, along the line between the two charges' minima. A small v is a vacancy. These missed their lab check: 20 in HSE06, mostly in GaN, were too large by 0.17 eV on average (53% of their mean), as an offset and not a factor, though changes within a host were good to 28%."], "members": [{"member": "(0/-1)", "note": "HSE06's and DD-r²SCAN's rest on an extended curve.", "HSE06": 0.79, "DD-r²SCAN": 0.9, "HISS": 1.01, "r²SCAN": 0.26}, {"member": "(-1/-2)", "note": "-2 is never the stable charge. Its own record has further notes. r²SCAN's rests on an extended curve.", "HSE06": 1.33, "DD-r²SCAN": 1.43, "HISS": 1.6}]}, {"quantity": "the classical barrier to capturing an electron, in eV, where the level is in the gap and the curves give one under 2.5", "methods_and_checks": ["DFT, in supercells of 120 to 224 sites, with the screened hybrid HSE06, r²SCAN with 1/ε∞ of exact exchange (DD-r²SCAN), the middle-range hybrid HISS and plain r²SCAN. Each has its own band edges and its own curves, along the line between the two charges' minima. A small v is a vacancy. These missed their lab check: half of 16 in HSE06 were 0.12 to 2.3 eV where the measured activation energy is under 0.09, so a high one doesn't show that the real capture is slow."], "members": [{"member": "(0/-1)", "note": "DD-r²SCAN's rests on an extended curve."}, {"member": "(-1/-2)", "note": "-2 is never the stable charge. Its own record has further notes.", "HSE06": 0.09, "DD-r²SCAN": 0.03, "HISS": 0.02, "r²SCAN": 0.06}]}, {"quantity": "the classical barrier to capturing a hole, in eV, where the level is in the gap and the curves give one under 2.5", "methods_and_checks": ["DFT, in supercells of 120 to 224 sites, with the screened hybrid HSE06, r²SCAN with 1/ε∞ of exact exchange (DD-r²SCAN), the middle-range hybrid HISS and plain r²SCAN. Each has its own band edges and its own curves, along the line between the two charges' minima. A small v is a vacancy. These missed their lab check: half of 16 in HSE06 were 0.12 to 2.3 eV where the measured activation energy is under 0.09, so a high one doesn't show that the real capture is slow."], "members": [{"member": "(0/-1)", "note": "HSE06's, DD-r²SCAN's, HISS's and r²SCAN's rest on an extended curve.", "HSE06": 0.01, "HISS": 0.06, "r²SCAN": 0.0}, {"member": "(-1/-2)", "note": "-2 is never the stable charge. Its own record has further notes. HSE06's, DD-r²SCAN's, HISS's and r²SCAN's rest on an extended curve.", "HSE06": 0.05, "r²SCAN": 0.01}]}]}